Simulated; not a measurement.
{"formula": "HfNbCoSi2", "space_group": "C2/m", "property": "relaxed structure and formation energy", "method": {"name": "r²SCAN", "program": "dft", "known_error": "On magnetic metals in our tests, it missed measured formation enthalpies by 0.08 eV per atom and volumes by 2% on average. Its competing phases and elements may have used any of our builds. Put on one zero, their energies agreed within 0.13 meV per atom in nine of ten, but about one magnetic run in fifty ended in another state."}, "notes": ["A learned potential took the relaxation's first steps, and DFT finished it. No distortion of lower symmetry was looked for, except any that an order of spins or orbitals brings, so the crystal may be unstable against one.", "The values with spin–orbit coupling rest on a further run, with no atom moved and the spins started along c. All the others leave it out.", "The hull is built from a list of measured and predicted phases of these elements, in the same method. Most of those were relaxed by a learned potential and then loosely by DFT, which in a few left the potential's cell as it was.", "In our tests the cohesive energies of 22 transition metals missed by 0.4 eV per atom on average, and a compound carries its elements' errors in proportion.", "The states at the Fermi level are averaged over about 0.1 eV.", "A label such as Si1 counts that element's sites, in the structure's order.", "Our list of phases has no other structure of this formula, so none was compared.", "r²SCAN puts the magnetic metals Cr, Fe and Co too low in energy beside many of their compounds, so one that has been made can seem unstable, most of all where that element is among its competing phases. In our tests, the formation energies of CoSb, Co₂P, Zr₂Co, HfCo₂, FeGe, FeSi and Cr₃Si lay about 0.1 to 0.2 eV per atom above measured ones, but those of Pt's alloys with Cr or Fe (CrPt₃, FePt, FePt₃ and Fe₃Pt) lay about as far below.", "r²SCAN can give a metal moments that are too large, or that the real one lacks, and can choose the wrong order."], "values": {"formation_energy_eV_per_atom": -0.757, "energy_above_hull_meV_per_atom": 27, "cohesive_energy_eV_per_atom": 6.13, "band_gap_eV": 0.0, "states_at_fermi_level_per_eV_per_atom": 0.47, "unenhanced_sommerfeld_coefficient_mJ_per_K2_per_mol_of_atoms": 1.11, "density_g_per_cm3": 8.68, "volume_Å3_per_atom": 14.78, "magnetic_order": "antiferromagnetic", "kind_of_order_is_decided_in_this_method": true, "net_moment_μB_per_formula_unit": 0.0, "formation_energy_with_spin_orbit_eV_per_atom": -0.758, "band_gap_with_spin_orbit_eV": 0.0, "states_at_fermi_level_with_spin_orbit_per_eV_per_atom": 0.47, "dimensions_of_bonding": 3, "is_polar": false, "nearest_neighbours_Å": {"Co–Si": 2.22, "Nb–Si": 2.64, "Hf–Si": 2.65}, "neighbours": {"Hf": "7 Si at 2.65 to 3.07 Å, 4 Co (2 at 2.76, 1 at 2.81 and 1 at 2.86 Å), 1 Hf at 3.23 Å and 4 Nb (2 at 3.27 and 2 at 3.37 Å)", "Nb": "6 Si at 2.64 to 2.82 Å, 2 Co at 3.06 Å, 3 Nb (1 at 3.13 and 2 at 3.23 Å) and 4 Hf (2 at 3.27 and 2 at 3.37 Å)", "Co": "4 Si (2 at 2.22, 1 at 2.30 and 1 at 2.33 Å), 4 Hf (2 at 2.76, 1 at 2.81 and 1 at 2.86 Å), 2 Co at 2.89 Å and 2 Nb at 3.06 Å", "Si1": "3 Co (2 at 2.22 and 1 at 2.30 Å), 1 Si at 2.46 Å, 1 Nb at 2.64 Å and 5 Hf (2 at 2.77, 2 at 2.82 and 1 at 3.07 Å)", "Si2": "1 Co at 2.33 Å, 1 Si at 2.36 Å, 2 Hf at 2.65 Å and 5 Nb (2 at 2.67, 1 at 2.73 and 2 at 2.82 Å)"}, "lowest_mixture_of_other_formulas": [{"formula": "Hf2Nb3Si4", "space_group": "P2_1/c", "share_of_atoms": 0.36, "formation_energy_eV_per_atom": -0.863, "structure_is_from": "Alexandria"}, {"formula": "NbCoSi", "space_group": "Pnma", "share_of_atoms": 0.24, "formation_energy_eV_per_atom": -0.69, "structure_is_from": "the Materials Project"}, {"formula": "HfCoSi", "space_group": "Pnma", "share_of_atoms": 0.2, "formation_energy_eV_per_atom": -0.804, "structure_is_from": "the Materials Project"}, {"formula": "Hf4Co4Si7", "space_group": "I4/mmm", "share_of_atoms": 0.2, "formation_energy_eV_per_atom": -0.736, "structure_is_from": "the Materials Project"}], "energy_above_that_mixture_meV_per_atom": 27}, "structure": {"cell": {"a": 9.552, "b": 3.851, "c": 9.203, "beta": 119.13}, "sites": [["Hf", "4i", 0.0055, 0, 0.1783], ["Nb", "4i", 0.1873, 0, 0.5972], ["Co", "4i", 0.2788, 0, 0.1285], ["Si", "4i", 0.3528, 0, 0.9248], ["Si", "4i", 0.4827, 0, 0.6187]], "relaxed_in": "r²SCAN", "before_relaxation": {"source": "a calculated one from the Open Quantum Materials Database", "space_group": "C2/m", "cell": {"a": 9.635, "b": 3.843, "c": 9.236, "beta": 119.29}, "sites": [["Hf", "4i", 0.0064, 0, 0.1792], ["Nb", "4i", 0.188, 0, 0.5982], ["Co", "4i", 0.2791, 0, 0.127], ["Si", "4i", 0.3544, 0, 0.9246], ["Si", "4i", 0.4823, 0, 0.618]]}}, "notes_on_the_results": {"notes": ["The formation energy is relative to hcp Hf, bcc Nb, ferromagnetic fcc Co (lower in r²SCAN than its usual form) and diamond Si."]}, "run_times": {"relaxation_and_ground_state": ["The learned potential PET-OMat, first guess at the structure, which DFT may not use (10 atoms): 8 s on 4 vCPUs (AMD EPYC).", "r²SCAN single point, 2 runs (10 atoms): 13 s (72 k-points, spin-polarised) and 20 s (300 k-points, light settings) on 4 vCPUs (AMD EPYC).", "r²SCAN single point, 16 runs (spin-polarised): from 14 s (10 atoms, 300 k-points, light settings) to 49 s (20 atoms, 192 k-points, light settings) on 16 vCPUs, summing to 7.8 min.", "r²SCAN relaxation, 2 runs (spin-polarised): 26 s (10 atoms, 288 k-points, 6 steps) and 37 s (20 atoms, 144 k-points, 5 steps) on 16 vCPUs (AMD EPYC).", "r²SCAN single point (20 atoms, 150 k-points, spin-polarised, light settings): 2.5 min on 16 vCPUs (AMD EPYC).", "r²SCAN single point with band energies (20 atoms, 320 k-points, bands at 241 k-points, spin-polarised): 1.8 min on 16 vCPUs (AMD EPYC).", "r²SCAN single point with density of states (20 atoms, 81 k-points, 648-point k-mesh for the density of states, spin-polarised): 60 s on 16 vCPUs (AMD EPYC).", "r²SCAN+SOC single point with density of states (20 atoms, 81 k-points, 648-point k-mesh for the density of states): 2.5 min on 16 vCPUs (AMD EPYC).", "Together these used 4.4 vCPU-hours."]}}